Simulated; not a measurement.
{"formula": "RhPSe", "space_group": "Pca2_1", "property": "Bader charges", "method": {"name": "r²SCAN, with Bader's analysis of the density", "program": "our DFT code", "known_error": "In our tests on over 100 crystals, our DFT code's and VASP's mean charges of an element differed by 0.01 e in the median, and by about 0.3 e at most, in perchlorates, where our DFT code's match a calculation with all the electrons."}, "notes": ["A Bader charge is not an oxidation state: in a salt it's usually smaller, and in an alloy it also counts how the atoms share the space.", "Our own script averages the atoms' charges, and gives any maximum of the density on a bond between two like atoms of a non-metal or metalloid to those atoms.", "The remaining notes are on the crystal's structure and ground state.", "The gap in r²SCAN is typically 20 to 30% too narrow, by our tests."], "structure": {"cell": {"a": 5.82, "b": 5.879, "c": 5.797}, "sites": [["Rh", "4a", 0.0156, 0.2307, 0], ["P", "4a", 0.1143, 0.1262, 0.3794], ["Se", "4a", 0.1136, 0.6414, 0.1061]], "relaxed_in": "r²SCAN", "starting_structure": "a calculated one from the Open Quantum Materials Database"}, "values": {"mean_charges_e": {"Rh": 0.14, "P": 0.15, "Se": -0.29}, "mean_basin_volumes_Å3": {"Rh": 15.4, "P": 15.1, "Se": 19.2}}, "ground_state": {"method": "r²SCAN", "program": "our DFT code", "energy_above_hull_meV_per_atom": 0, "magnetic_order": "none"}, "run_times": {"this_property": ["Our DFT code, r²SCAN single point with Bader charges (12 atoms, 200 k-points): 44 s on 4 vCPUs (AMD EPYC)."]}}